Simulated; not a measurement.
{"formula": "K2GeOS2", "space_group": "C2/m", "property": "electric field gradients and quadrupole couplings", "method": {"name": "r²SCAN+rVV10", "program": "dft", "known_error": "In our tests on 74 crystals, 83 quadrupole couplings of various elements lay typically 10% from the measured ones, and within 25% four times in five, though small ones can be far off."}, "notes": ["The gradients are for atoms at rest. Vzz is the tensor's principal value of largest size. A coupling is the size of eQVzz/h, for the isotope's tabulated quadrupole moment Q (Stone, IAEA, INDC(NDS)-0833, 2021). A site's number counts its element's sites in the structure's order.", "The remaining notes are on the crystal's structure and ground state.", "The gap in r²SCAN+rVV10 is typically 20 to 30% too narrow, by our tests."], "caution": "Some of these results are doubtful; see the notes after them.", "values": {"sites": {"K1": {"Vzz_1e21_V_per_m2": -1.23, "asymmetry": 0.99, "isotope": "39K", "quadrupole_coupling_size_MHz": 1.79, "highest_NQR_line_MHz": 1.03}, "K2": {"Vzz_1e21_V_per_m2": 1.83, "asymmetry": 0.27, "Vzz_axis": "towards a neighbouring S", "isotope": "39K", "quadrupole_coupling_size_MHz": 2.67, "highest_NQR_line_MHz": 1.35}, "Ge": {"Vzz_1e21_V_per_m2": 9.81, "asymmetry": 0.51, "isotope": "73Ge", "quadrupole_coupling_size_MHz": 46.5, "highest_NQR_line_MHz": 7.59}, "O": {"Vzz_1e21_V_per_m2": -9.34, "asymmetry": 0.85, "isotope": "17O", "quadrupole_coupling_size_MHz": 5.78, "highest_NQR_line_MHz": 1.57}, "S1": {"Vzz_1e21_V_per_m2": 15.9, "asymmetry": 0.14, "isotope": "33S", "quadrupole_coupling_size_MHz": 26.7, "highest_NQR_line_MHz": 13.4}, "S2": {"Vzz_1e21_V_per_m2": 15.8, "asymmetry": 0.09, "isotope": "33S", "quadrupole_coupling_size_MHz": 26.6, "highest_NQR_line_MHz": 13.3}}}, "structure": {"cell": {"a": 13.364, "b": 6.323, "c": 9.184, "beta": 130.12}, "sites": [["K", "4i", 0.0669, 0, 0.3133], ["K", "4i", 0.3137, 0, 0.1985], ["Ge", "4i", 0.385, 0, 0.8252], ["O", "4g", 0, 0.2973, 0], ["S", "4i", 0.2024, 0, 0.7707], ["S", "4i", 0.3817, 0, 0.5887]], "relaxed_in": "r²SCAN+rVV10", "starting_structure": "a calculated one, made by putting other elements into a structure from the Materials Project or the Crystallography Open Database and relaxing it with the learned potential PET-OMat"}, "ground_state": {"method": "r²SCAN+rVV10", "program": "dft", "energy_above_hull_meV_per_atom": 18, "magnetic_order": "none"}, "notes_on_the_results": {"notes": ["Where the asymmetry is near 1, Vzz's sign and axis say little."]}, "run_times": {"this_property": ["r²SCAN+rVV10 single point with electric field gradients (12 atoms, 144 k-points): 14 s on 16 vCPUs (Intel Xeon)."]}}